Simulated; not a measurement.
{"material": "amorphous Ge₃₈Sb₆Te₂₉Se₂₇", "nominal_atomic_percent": {"Ge": 38.0, "Sb": 6.0, "Se": 27.0, "Te": 29.0}, "how_its_cells_were_made": "A learned potential (a NEP) cooled 6 melts of about 100 atoms (starting temperature 1200 K) at 0.7 K/ps, under 0.3 GPa, and another, PET-MAD, annealed them. VASP, in r²SCAN+rVV10 without spin, then relaxed each glass's atoms and volume at 0 K. The melts were cooled under a load, which was chosen to bring six trial glasses near their measured densities. So fast a quench leaves more disorder than a real glass has, and the composition may really crystallise or unmix.", "cells": 6, "density": {"method": "The volume that VASP's r²SCAN+rVV10 gave after the learned potential's quench.", "known_error": "It was about 4% under the measured density in 32 chalcogenide glasses and films.", "g_per_cm3": 5.16}, "thermal_conductivity": {"method": "Calculated by the harmonic theory of Allen and Feldman, in r²SCAN+rVV10 without spin, by our plane-wave PAW DFT code. That relaxed each cell's atoms again at its volume, to 0.003 eV/Å, and found its force constants by perturbation theory, at 300 eV and Γ. They were interpolated to 4×4×4 wavevectors, with the long-ranged forces of the Born charges. Those forces are left out in cells 4, 5 and 6, where the filled and empty levels at that k-point, which may be a defect's, lie within 0.5 eV, and the levels there are smeared by 0.05 eV. A mode's diffusivity sums its couplings to the others by the heat flux, and we gave that sum's delta function a Gaussian's standard deviation of 0.34 to 0.35 meV, which is four spacings of the lower half of the modes. The modes have Bose–Einstein statistics, and the structure is frozen at every temperature. Anharmonicity, the long free paths of sound waves, any electrons' heat and a film's interfaces are left out.", "known_error": "It usually reads low, and it failed its check on changes. For about 35 chalcogenide glasses and films at room temperature, it gave a median of about 0.75 of the measured value, and 0.6 to 1.15 for eight in ten. Most bulk selenides read about 0.7, as did Ge₂Sb₂Te₅, the best-measured film, while one laboratory's films and two Te-rich glasses mostly read high. It followed the changes among bulk Ge–Ga–Se glasses, but among like tellurides it did worse than assuming none. Other temperatures are unchecked, and many such glasses soften or crystallise below 600 K.", "numerical_tests": "In tests on about ten chalcogenide cells, another k-point moved the value at 300 K by up to 4%, and the recommended 500 eV by about 1% at most. Leaving out the Born charges' forces lowered it by 2 to 6%. VASP's force constants, with our own sum, gave 7% more in one cell. Twice the atoms moved GeSe₂'s by −1 ± 3%.", "at_300_k_w_per_m_k": 0.161, "its_standard_error_over_the_cells": 0.005, "by_cell_at_300_k_w_per_m_k": {"1": 0.157, "2": 0.179, "3": 0.151, "4": 0.166, "5": 0.148, "6": 0.167}, "thermal_diffusivity_at_300_k_mm2_per_s": 0.121, "by_temperature_w_per_m_k": {"100 K": 0.148, "150 K": 0.156, "200 K": 0.159, "250 K": 0.16, "300 K": 0.161, "400 K": 0.162, "500 K": 0.163, "600 K": 0.163}}, "minimum_thermal_conductivity": {"method": "Cahill and Pohl's formula, for comparison, with the speeds of sound from Voigt's averages of VASP's r²SCAN+rVV10 elastic constants. For those a learned potential proposed how the ions follow a strain.", "known_error": "It reads high. For about 35 chalcogenides, the value at 300 K was a median 1.3 times the measured one, and 1.1 to 2.1 for eight in ten. Such cells' Young's moduli average about 14% under the measured ones, so the speeds are probably a little low.", "longitudinal_and_transverse_speeds_km_per_s": [2.53, 1.41], "at_300_k_w_per_m_k": 0.3, "at_high_temperature_w_per_m_k": 0.31}, "thermodynamics": {"method": "Our harmonic sums over the same r²SCAN+rVV10 modes of our DFT code, at constant volume.", "known_error": "They weren't checked against measurements. They leave out anharmonicity, expansion, the glass transition and the configurational entropy.", "heat_capacity_j_per_g_k": {"100 K": 0.201, "150 K": 0.232, "200 K": 0.246, "250 K": 0.253, "300 K": 0.257, "400 K": 0.262, "500 K": 0.264, "600 K": 0.265}, "vibrational_entropy_at_300_k_j_per_k_and_mole_of_atoms": 43.7, "zero_point_energy_mev_per_atom": 23.1}, "vibrations": {"method": "Our sums over the same harmonic r²SCAN+rVV10 modes and Allen–Feldman diffusivities of our DFT code, with the cells pooled. A participation ratio is 1 where all atoms share a mode's energy equally.", "known_error": "They weren't checked against measurements. In four cells of various glasses, VASP's wavenumbers agreed within about 5 cm⁻¹ (root mean square). So small a cell describes the lowest band poorly, and overstates a localised mode's participation ratio.", "columns": ["per cent of the modes", "their mean diffusivity in mm²/s", "per cent of the conductivity at 300 K", "their mean participation ratio at Γ", "per cent of the infrared intensity at Γ, by the Born charges of cells 1, 2 and 3"], "by_wavenumber_per_cm": {"0 to 20": [2.0, 0.542, 9.3, 0.33, 0.5], "20 to 40": [8.8, 0.305, 22.9, 0.45, 2.6], "40 to 60": [12.5, 0.221, 23.7, 0.47, 5.2], "60 to 80": [13.7, 0.162, 18.8, 0.47, 7.0], "80 to 100": [11.2, 0.114, 10.8, 0.42, 6.9], "100 to 120": [7.0, 0.07, 4.1, 0.29, 7.4], "120 to 140": [5.9, 0.052, 2.6, 0.2, 9.3], "140 to 160": [7.0, 0.044, 2.6, 0.2, 11.1], "160 to 180": [6.4, 0.034, 1.8, 0.17, 11.4], "180 to 200": [5.0, 0.024, 1.0, 0.12, 7.5], "200 to 220": [6.1, 0.024, 1.1, 0.12, 11.1], "220 to 240": [5.0, 0.02, 0.8, 0.1, 7.5], "240 to 260": [4.0, 0.012, 0.4, 0.09, 5.3], "260 to 280": [3.7, 0.01, 0.3, 0.07, 4.4], "280 to 300": [1.4, 0.006, 0.1, 0.04, 2.1], "300 to 320": [0.3, 0.003, 0.0, 0.03, 0.7]}}, "dielectric_response": {"method": "Perturbation theory in r²SCAN+rVV10 by our DFT code, on one shifted k-point, with the ions' part from the harmonic modes at Γ. One soft mode can dominate that part in a cell, so these are medians over cells 1, 2 and 3.", "known_error": "These weren't checked against measurements, and defect levels in a quenched cell's gap can inflate them. In 99 chalcogenide cells the electronic constant was a median 6% above that of a method in VASP, and the static one 9%. In cells 1, 2 and 3, the program warned that the k-points may be too few for this response.", "electronic_dielectric_constant": 14.0, "static_dielectric_constant": 26.4, "mean_born_charges_e": {"Ge": 2.09, "Sb": 3.4, "Se": -1.96, "Te": -1.64}}, "run_times": ["r²SCAN+rVV10 relaxation, perturbation theory with a field and Allen–Feldman sums in our DFT code, 3 runs (100 atoms): 918 to 1,168 s each on 16 vCPUs (AMD EPYC).", "r²SCAN+rVV10 relaxation, perturbation theory and Allen–Feldman sums in our DFT code, 3 runs (100 atoms): 932 to 949 s each on 16 vCPUs (AMD EPYC)."]}